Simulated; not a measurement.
{"formula": "YAgSeS", "space_group": "P2_1", "property": "spin–orbit splittings at the band edges", "method": {"name": "r²SCAN with spin–orbit coupling", "program": "dft", "known_error": "In our tests on 11 semiconductors with no atom heavier than tellurium, r²SCAN's split-off energies were typically 5% under the measured ones (in Carrier and Wei, arXiv:cond-mat/0403409), while its gaps are usually too narrow, and its spin splittings have had only one test against measurement (Sakano et al., arXiv:1205.3005)."}, "notes": ["The bands, and so the gap, were made self-consistent with spin–orbit coupling, with no atom moved.", "The remaining notes are on the crystal's structure and ground state.", "r²SCAN puts Cu's and Ag's filled d levels too high, so such a compound's gap is typically 0.6 to 1.1 eV too narrow, and can close."], "structure": {"cell": {"a": 4.185, "b": 6.666, "c": 6.667, "beta": 91.06}, "sites": [["Ag", "2a", 0.0009, 0, 0.2519], ["Y", "2a", 0.2267, 0.4922, 0.2648], ["Se", "2a", 0.2782, 0.1967, 0.9499], ["S", "2a", 0.261, 0.7945, 0.5489]], "relaxed_in": "r²SCAN", "starting_structure": "a calculated one from the Open Quantum Materials Database"}, "values": {"r²SCAN_gap_without_the_coupling_eV": 1.43, "r²SCAN_gap_with_the_coupling_eV": 1.42, "valence_top_at": "Γ", "conduction_bottom_at": "Γ", "valence_spin_splitting_meV": 0, "valence_spin_splitting_coefficient_α_eV_Å": 0.07, "conduction_spin_splitting_meV": 0, "conduction_spin_splitting_coefficient_α_eV_Å": "under 0.05"}, "ground_state": {"method": "r²SCAN", "program": "dft", "energy_above_hull_meV_per_atom": 20, "magnetic_order": "none"}, "notes_on_the_results": {"notes": ["Without the coupling, neither edge is a threefold level that lies clear of the other bands, so no split-off energy is given.", "Spins at the valence edge: the band's two branches lie within 1 meV of each other. Near Γ they part by 2αk, with a linear coefficient α of 0.07 eV Å across [1 0 0] and under 0.05 along it. The spins mix Rashba's pattern with Dresselhaus's. Their component along any one axis makes up at most 54% of their squared length, with each direction of k weighted by its splitting squared. Rashba's pattern makes up 35% of the spins' squared length, with the same weights.", "Spins at the conduction edge: the band's two branches lie within 1 meV of each other. Near Γ they have no splitting that is linear in k, or one with a coefficient under 0.05 eV Å. The fit gives about 0.037, which is too small to be resolved here."]}, "run_times": {"this_property": ["r²SCAN+SOC single point with band energies (8 atoms, 54 k-points, with a search for the band edges over many further k-points): 28 s on 16 vCPUs (AMD EPYC)."]}}